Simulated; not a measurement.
{"formula": "ZnNi3(P2O7)2", "space_group": "P2_1/c", "property": "altermagnetism and spin splitting", "method": {"name": "r²SCAN+U (U = 2.4 eV on Ni)", "program": "dft", "known_error": "Its classing of a given order agreed with a second analysis for all 137 antiferromagnets in our tests, and r²SCAN overstated the largest splitting by 40% in the one metal that we set against photoemission (Yang et al., arXiv:2405.12575)."}, "notes": ["These values belong to the calculated collinear order, which may well not be the real one, and another order would have others.", "The remaining notes are on the crystal's structure and ground state.", "In our tests on oxides of divalent Mn or Ni, the gap in r²SCAN with a U was mostly too narrow, by up to 1.8 eV.", "r²SCAN+U can choose the wrong magnetic order, or give one to a crystal that really has none."], "structure": {"cell": {"a": 7.207, "b": 7.27, "c": 9.58, "beta": 113.9}, "sites": [["Zn", "2a", 0, 0, 0], ["Ni", "2b", 0.5, 0, 0], ["Ni", "4e", 0.32, 0.1281, 0.4789], ["P", "4e", 0.0869, 0.0962, 0.6961], ["P", "4e", 0.3629, 0.7031, 0.1844], ["O", "4e", 0.1229, 0.2422, 0.5955], ["O", "4e", 0.1271, 0.5553, 0.8264], ["O", "4e", 0.1584, 0.5956, 0.153], ["O", "4e", 0.2244, 0.1277, 0.8666], ["O", "4e", 0.2983, 0.6161, 0.5973], ["O", "4e", 0.4764, 0.5831, 0.1152], ["O", "4e", 0.4689, 0.7131, 0.3575]], "relaxed_in": "r²SCAN+U (U = 2.4 eV on Ni)", "starting_structure": "a calculated one from the Materials Project"}, "values": {"is_altermagnet": true, "largest_spin_moment_within_a_sphere_μB": 1.73, "wave_type": "d", "mean_splitting_in_the_top_1_eV_of_filled_states_eV": 0.015, "mean_splitting_in_the_bottom_1_eV_of_empty_states_eV": 0.006, "largest_splitting_in_those_filled_states_eV": 0.094, "is_clearly_below_other_sorts_of_order": false, "best_other_order_less_best_altermagnet_meV_per_magnetic_atom": 0.4}, "ground_state": {"method": "r²SCAN+U", "program": "dft", "energy_above_hull_meV_per_atom": 44, "magnetic_order": "antiferromagnetic"}, "notes_on_the_results": {"notes": ["In the calculated order, spins are parallel out to 3.08 Å, and opposed in all of the Ni1–Ni2 pairs at 4.71 Å and in none at 4.73 Å. An element's sites are numbered as they come in the structure. The real crystal's pattern can be another.", "It is an altermagnet, of d-wave type. No translation or inversion takes one spin's atoms to the other's, but a twofold screw rotation does. So the two spins' bands are split, with a sign that changes across two surfaces through Γ. Of the orders that were searched, the best that isn't an altermagnet lies within 0.5 meV per Ni of it, which is too close to rank. That compares the best order of each sort on the structure and k-points of the search's rougher runs, and so leaves out what each gains by relaxing. An order that alternates from cell to cell is no altermagnet. For each of the 7 distinct ways to double the cell, the one that is most like this order was also run, with no atom moved from this order's own relaxed structure. The lowest of those, which alternates across the (1 0 −1) planes, lies 0.7 meV per Ni higher. The energy that is given for the best other order counts the lowest of the doubled cells too.", "The splittings leave out spin–orbit coupling, and are between each band and the same band of the other spin at its k-point. A mean splitting is over a mesh of 251 k-points that is skewed to keep off the planes where symmetry allows no splitting. The largest splitting found in the top 1 eV of the filled states is 0.094 eV, between −0.98 and −0.89 eV from the valence top, at a point near k = (0.54, 0.22, −0.37). Bands are paired in order of energy, which understates a splitting where they cross. Here k is in the reciprocal axes of the conventional cell."]}, "run_times": {"this_property": ["r²SCAN+U single point with band energies (44 atoms, 90 k-points, bands at 125 k-points, spin-polarised): 2.0 min on 16 vCPUs (AMD EPYC).", "r²SCAN+U single point, 8 runs (spin-polarised): from 27 s (44 atoms, 48 k-points) to 2.1 min (88 atoms, 24 k-points) on 16 vCPUs, summing to 10 min.", "Together these used 3.2 vCPU-hours."]}}